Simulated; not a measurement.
{"formula": "NiWO4", "space_group": "P2/c", "property": "the gap in a hybrid made for molecules, with unscreened exchange at long range", "method": {"name": "a long-range corrected hybrid, starting from the crystal as relaxed in r²SCAN+U (U = 2.4 eV on Ni and 3 eV on W)", "program": "dft", "settings": {"hybrid": "CAM-B3LYP"}, "run_in": "CAM-B3LYP", "as_run": ["The DFT code calculated the crystal as relaxed in r²SCAN+U, with no atom moved and in its magnetic order, in CAM-B3LYP, which has 19% exact exchange at short range and 65% at long range, with parameters fitted to molecules."], "in_general": "CAM-B3LYP (Yanai et al., 2004) and LC-ωPBE (Vydrov and Scuseria, 2006) lack a crystal's screening. Spin–orbit coupling and zero-point motion are left out. Allowing for those, in our tests CAM-B3LYP's gaps were 1 to 3 eV too wide in semiconductors and main-group oxides, and LC-ωPBE's 4 to 5, reaching 5 and 7 with partly filled d shells. CAM-B3LYP was within about 1 eV in alkali halides and alkaline-earth fluorides. The DFT code gives the levels and the moments. Our own scripts find the band edges, taking levels between the k-mesh's points from a like hybrid of shorter range."}, "notes": ["The DFT code calculated the crystal as relaxed in r²SCAN+U, with no atom moved and in its magnetic order, in CAM-B3LYP, which has 19% exact exchange at short range and 65% at long range, with parameters fitted to molecules."], "values": {"band_gap_by_CAM-B3LYP_in_eV": 7.03}, "structure": {"cell": {"a": 4.611, "b": 5.674, "c": 4.918, "beta": 89.97}, "sites": [["Ni", "2e", 0, 0.1581, 0.25], ["W", "2f", 0.5, 0.6799, 0.25], ["O", "4g", 0.2421, 0.1227, 0.5967], ["O", "4g", 0.2809, 0.392, 0.068]], "relaxed_in": "r²SCAN+U (U = 2.4 eV on Ni and 3 eV on W)", "starting_structure": "a measured one from the Crystallography Open Database"}, "notes_on_the_results": {"notes": ["Band gap (CAM-B3LYP): 7.03 eV, indirect. The least direct gap is 7.22 eV. That is in the zone of the magnetic cell, which is twice as large as the crystal's primitive cell and folds its bands. r²SCAN+U's own gap is 3.14 eV, and its least direct gap is 3.28 eV.", "Moments in CAM-B3LYP: Ni 1.72 (1.70 before) μB, with a net moment of 0.00 μB per formula unit."]}, "run_times": {"this_calculation": ["CAM-B3LYP single point (24 atoms, 24 k-points, spin-polarised): 2.2 min on 16 vCPUs (Intel Xeon).", "The DFT code, double-range-separated hybrid single point with band energies (24 atoms, 24 k-points, bands at 9 k-points, spin-polarised): 10 min on 16 vCPUs (Intel Xeon).", "Together these used 3.3 vCPU-hours."]}}